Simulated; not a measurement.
{"formula": "TiMnRh4Zn2", "space_group": "P4/mmm", "property": "electric field gradients and quadrupole couplings", "method": {"name": "r²SCAN", "program": "dft", "known_error": "In our tests on 74 crystals, none a known magnet or with a U, 83 quadrupole couplings lay typically 10% from the measured ones, but small ones can be far off, and in four salts with nearly degenerate d orbitals Fe's Mössbauer splittings were mostly 1.6 to 3 times too large."}, "notes": ["The gradients are for atoms at rest. Vzz is the tensor's principal value of largest size. A coupling is the size of eQVzz/h, for the isotope's tabulated quadrupole moment Q (Stone, IAEA, INDC(NDS)-0833, 2021). A site's number counts its element's sites in the structure's order.", "The remaining notes are on the crystal's structure and ground state.", "r²SCAN can give a metal moments that are too large, or that the real one lacks, and can choose the wrong order."], "caution": "Some of these results are doubtful; see the notes after them.", "structure": {"cell": {"a": 4.259, "c": 6.032}, "sites": [["Ti", "1a", 0, 0, 0], ["Mn", "1d", 0.5, 0.5, 0.5], ["Rh", "4i", 0, 0.5, 0.2497], ["Zn", "1b", 0, 0, 0.5], ["Zn", "1c", 0.5, 0.5, 0]], "relaxed_in": "r²SCAN", "starting_structure": "a calculated one from the Open Quantum Materials Database"}, "values": {"sites": {"Ti": {"Vzz_1e21_V_per_m2": -0.25, "asymmetry": 0.47, "isotope": "49Ti", "quadrupole_coupling_size_MHz": 1.46, "highest_NQR_line_MHz": 0.307}, "Mn": {"Vzz_1e21_V_per_m2": -0.29, "asymmetry": 0.27, "Vzz_axis": "at right angles to c", "isotope": "55Mn", "quadrupole_coupling_size_MHz": 2.28, "highest_NQR_line_MHz": 0.674}, "Rh": {"Vzz_1e21_V_per_m2": -2.28, "asymmetry": 0.76}, "Zn1": {"Vzz_1e21_V_per_m2": 0.23, "asymmetry": 0.01, "isotope": "67Zn", "quadrupole_coupling_size_MHz": 0.677, "highest_NQR_line_MHz": 0.203}, "Zn2": {"Vzz_1e21_V_per_m2": -0.09, "asymmetry": 0.07, "isotope": "67Zn", "quadrupole_coupling_size_MHz": 0.261, "highest_NQR_line_MHz": 0.078}}}, "ground_state": {"method": "r²SCAN", "program": "dft", "energy_above_hull_meV_per_atom": 0, "magnetic_order": "antiferromagnetic"}, "notes_on_the_results": {"notes": ["At Mn, a coarser mesh of k-points changes the gradient by 10%.", "By Löwdin's projections, Mn's d orbitals hold 5.50 electrons, and dxy + dx²−y² − (dxz + dyz)/2 − dz² is −0.01, with z along the axis of Vzz. These counts move charge from anions to cations, so they compare only between sites with like neighbours, and to about 0.03 electron. A positive imbalance makes Vzz more positive, but uneven p orbitals, which aren't counted, often outweigh it.", "At Ti, Rh, Zn1 and Zn2, a coarser mesh of k-points may change the gradient by up to a quarter, or by 0.04 × 10²¹ V/m² where it is small.", "The gradients are those of the magnetic state, whose order, uneven filling of the orbitals or slight distortion can give a site a gradient or an asymmetry that the structure's symmetry forbids. Where it makes a site's atoms differ, the largest is given. Vzz runs from −2.28 to −2.00 at Rh. An NQR line leaves out the hyperfine field of that order, which would split it."]}, "run_times": {"this_property": ["r²SCAN single point with electric field gradients, 2 runs (16 atoms, spin-polarised): 34 s (864 k-points) and 36 s (384 k-points) on 16 vCPUs (AMD EPYC).", "r²SCAN single point (16 atoms, 384 k-points, spin-polarised): 42 s on 16 vCPUs (AMD EPYC).", "Together these used 30 vCPU-minutes."]}}